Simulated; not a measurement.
{"formula": "Mg2RhIn", "space_group": "P6_3/mmc", "property": "optical response and colour of a metal", "method": {"name": "r²SCAN", "program": "dft", "known_error": "In our tests on 21 metals, its reflectance near 633 nm missed the measured one by 4 percentage points in the median, but by 19 to 28 in copper, TiN and AuAl₂, and in an earlier test by 38 in VN."}, "notes": ["The spectrum is that of independent particles, without local fields or spin–orbit coupling. The free electrons' damping isn't calculated, but taken as 0.1 eV. The transitions between bands are smeared by 0.1 eV, and their lifetimes, which would smooth peaks and dips, are left out.", "A reflectance is a flat surface's at normal incidence, and the colour is that of its mirror reflection in daylight. They and ε are means over polarisations. The film is free-standing and has that mean ε, and the sunlight is AM1.5G. The sphere is far smaller than the wavelength, and a value for a range is a mean over photon energy. The dip is the lowest clear local minimum from 390 to 750 nm, and its place is only rough.", "The lowest plasmon is taken as the first energy at which ε₁ rises through zero with an ε₂ under 2, or under 5 if that zero is sharp. The strongest peak of energy loss can lie far higher. Over 8 eV ε₁ often grazes zero, so the plasmon can be many eV wide, and another zero could have counted. Its energy hasn't been tested against measurement."], "structure": {"cell": {"a": 4.621, "c": 8.313}, "sites": [["Mg", "4f", "1/3", "2/3", 0.5772], ["Rh", "2c", "1/3", "2/3", 0.25], ["In", "2b", 0, 0, 0.25]], "relaxed_in": "r²SCAN", "starting_structure": "a calculated one from the Alexandria database"}, "values": {"unscreened_plasma_energy_of_free_electrons_eV": 5.7, "least_unscreened_plasma_energy_over_polarisations_eV": 5.03, "polarisation_of_plasmon_and_onset": "across c", "lowest_plasmon_eV": 12.85, "interband_onset_eV": null, "reflectance_percent": {"450 nm": 46, "550 nm": 57, "633 nm": 51, "650 nm": 51}, "permittivity_at_633_nm": {"ε1": -1.2, "ε2": 13}, "dip_in_reflectance": {"wavelength_nm": 400, "reflectance_percent": 40}, "interband_ε2": {"0.5 eV": 61, "0.75 eV": 28, "1 eV": 18, "1.25 eV": 13, "1.5 eV": 10, "2 eV": 13, "3 eV": 8.1, "5 eV": 4.9}, "plasmonic_quality_−ε1/ε2_at_633_nm": 0.09, "colour_CIELAB": {"L*": 79, "a*": -7, "b*": 8, "C*": 11}, "sunlight_absorbed_by_an_opaque_piece_percent": 36, "daylight_through_a_10_nm_film_percent": 32, "width_of_hyperbolic_range_eV": 0.0, "absorption_of_a_small_sphere_in_water_um2_per_um3": {"400 to 700 nm": 25, "700 to 1350 nm": 7.1}, "mean_interband_ε2_from_800_to_2500_nm": 23}, "ground_state": {"method": "r²SCAN", "program": "dft", "energy_above_hull_meV_per_atom": 26, "magnetic_order": "none"}, "notes_on_the_results": {"notes": ["The free electrons' plasma energy is 5.70 eV (6.0 across c and 5.0 along c). The plasmon is given for light polarised across c, where the crystal conducts best. That polarisation's ε₁ first rises through zero at 3.07 eV, but with an ε₂ of 9.5 that is too damped to count as a plasmon. The lowest zero that is sharp, or has little loss, is the plasmon at 12.85 eV.", "Up to 8 eV, the mean ε₂ of the transitions between bands has local peaks of 15 at 2.2 eV and 6.4 at 6.0 eV. For light polarised across c, the ε₂ of the transitions between bands is already over 1 at 0.3 eV, the lowest energy that is looked at, so no onset is given. A clear window, in which it stays under 1 just above the plasmon, is looked for only where the plasmon lies under 5 eV.", "At 633 nm, by axis, ε is −4.0 + 11i across c and 4.5 + 17i along c. Depending on the polarisation, it reflects 53% across c and 47% along c, a contrast of 5 points by the unrounded values.", "The absorption of a small sphere of it in water has no strong, clear peak between 0.5 and 5 eV, but rises to 88 μm² per μm³ by 5 eV. The sphere's plasmon needs ε₁ near −3.5 and a small ε₂.", "From 1.66 eV to 2.08 eV, ε₁ is negative for one polarisation and positive for another, and that is the widest of several such stretches. But to count as hyperbolic it has to be larger in size than ε₂ in both, and no such range is 0.05 eV wide. Within that stretch it comes nearest at 1.88 eV, where ε is −5.2 + 9.9i across c and 4.9 + 14i along c."]}, "run_times": {"this_property": ["r²SCAN single point with independent-particle optics (8 atoms, 600 k-points, 55 empty bands, k·p interpolation between the k-points): 10 min on 4 vCPUs (AMD EPYC)."]}}